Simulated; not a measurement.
{"formula": "Hf4PtAg", "space_group": "P4/mmm", "property": "plasma frequency and Fermi velocity", "method": {"name": "r²SCAN", "program": "The DFT code and BoltzTraP2 26.3.1", "known_error": "In our tests on 28 metals, its plasma frequencies missed the measured ones by 13% in the median and were mostly too high, most of all in the magnets Fe and FeSn, at 1.7 and 2.6 times the measured."}, "notes": ["BoltzTraP2 interpolated the bands from 168 irreducible k-points. The sums over the Fermi surface are at 300 K, without spin–orbit coupling. The plasma frequency is Drude's, unscreened. All electrons are taken to have one mean free path λ, which isn't calculated. Correlations that make electrons heavier are left out."], "structure": {"cell": {"a": 3.271, "c": 11.165}, "sites": [["Hf", "2g", 0, 0, 0.3295], ["Hf", "2h", 0.5, 0.5, 0.1508], ["Pt", "1a", 0, 0, 0], ["Ag", "1d", 0.5, 0.5, 0.5]], "relaxed_in": "r²SCAN", "starting_structure": "a calculated one, made by putting other elements into a structure from the Materials Project or the Crystallography Open Database and relaxing it with the learned potential PET-OMat"}, "values": {"plasma_frequency_eV": 3.87, "rms_fermi_velocity_1e5_m_per_s": 4.6, "resistivity_times_mean_free_path_1e-16_ohm_m2": 16.3, "lowest_plasma_frequency_eV": 2.65, "highest_plasma_frequency_eV": 4.36, "resistivity_times_mean_free_path_along_best_axis_1e-16_ohm_m2": 13.0, "resistivity_times_mean_free_path_along_worst_axis_1e-16_ohm_m2": 32.8}, "ground_state": {"method": "r²SCAN", "program": "dft", "energy_above_hull_meV_per_atom": 30, "magnetic_order": "none"}, "notes_on_the_results": {"notes": ["The plasma frequency is 4.36 eV in the ab plane and 2.65 along c, with a root mean square of 3.87. On their own k-mesh, these sums have 0.54 states per eV and atom at the Fermi level.", "The resistivity times λ is 13.0 × 10⁻¹⁶ Ω m² in the ab plane and 32.8 along c, with a harmonic mean of 16.3."]}, "run_times": {"this_property": ["r²SCAN single point with band energies, 2 runs (6 atoms, 392 k-points): 18 s (bands at 72 k-points) and 25 s (bands at 168 k-points) on 4 vCPUs (AMD EPYC).", "r²SCAN single point with band energies (6 atoms, 392 k-points, bands at 320 k-points): 14 s on 16 vCPUs (AMD EPYC).", "BoltzTraP2, band interpolation and Boltzmann transport, 2 runs (6 atoms, 6 bands): 4 s (72 irreducible k-points) and 5 s (168 irreducible k-points) on 4 vCPUs (AMD EPYC).", "Together these used 7.2 vCPU-minutes."]}}